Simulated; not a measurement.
{"formula": "BaLa5In6", "space_group": "P2/m", "property": "electric field gradients and quadrupole couplings", "method": {"name": "r²SCAN", "program": "dft", "known_error": "In our tests on 74 crystals, 83 quadrupole couplings of various elements lay typically 10% from the measured ones, and within 25% four times in five, though small ones can be far off."}, "notes": ["The gradients are for atoms at rest. Vzz is the tensor's principal value of largest size. A coupling is the size of eQVzz/h, for the isotope's tabulated quadrupole moment Q (Stone, IAEA, INDC(NDS)-0833, 2021). A site's number counts its element's sites in the structure's order.", "Spin–orbit coupling is left out, which can move the gradients at and beside In. In our tests it moved some heavy elements' by next to nothing, and Bi's in Bi₂Se₃ by over half."], "caution": "Some of these results are doubtful; see the notes after them.", "values": {"sites": {"Ba": {"Vzz_1e21_V_per_m2": -6.14, "asymmetry": 0.76, "isotope": "137Ba", "quadrupole_coupling_size_MHz": 35.0, "highest_NQR_line_MHz": 19.2}, "La1": {"Vzz_1e21_V_per_m2": -8.72, "asymmetry": 0.47, "isotope": "139La", "quadrupole_coupling_size_MHz": 43.4, "highest_NQR_line_MHz": 9.1}, "La2": {"Vzz_1e21_V_per_m2": -5.54, "asymmetry": 0.61, "isotope": "139La", "quadrupole_coupling_size_MHz": 27.6, "highest_NQR_line_MHz": 5.69}, "La3": {"Vzz_1e21_V_per_m2": 5.54, "asymmetry": 0.22, "isotope": "139La", "quadrupole_coupling_size_MHz": 27.6, "highest_NQR_line_MHz": 5.88}, "In1": {"Vzz_1e21_V_per_m2": -10.8, "asymmetry": 0.43, "Vzz_axis": "at 45° to its shortest bond (to La)", "isotope": "115In", "quadrupole_coupling_size_MHz": 202, "highest_NQR_line_MHz": 33.1}, "In2": {"Vzz_1e21_V_per_m2": -5.26, "asymmetry": 0.79, "Vzz_axis": "at 72° to its shortest bond (to In)", "isotope": "115In", "quadrupole_coupling_size_MHz": 98.3, "highest_NQR_line_MHz": 15.5}}}, "structure": {"cell": {"a": 5.795, "b": 7.774, "c": 8.903, "beta": 108.26}, "sites": [["Ba", "1a", 0, 0, 0], ["La", "1b", 0, 0.5, 0], ["La", "2m", 0.3922, 0, 0.6721], ["La", "2n", 0.3953, 0.5, 0.6685], ["In", "2j", 0.5, 0.2661, 0], ["In", "4o", 0.1013, 0.2554, 0.351]], "relaxed_in": "r²SCAN", "starting_structure": "a calculated one from the Alexandria database"}, "ground_state": {"method": "r²SCAN", "program": "dft", "energy_above_hull_meV_per_atom": 44, "magnetic_order": "none"}, "notes_on_the_results": {"notes": ["By Löwdin's projections, In1's p orbital along the axis of Vzz holds 0.81 electrons, and the two across it 0.67 each on average; In2's p orbital along the axis of Vzz holds 0.77 electrons, and the two across it 0.69 each on average. These counts move charge from anions to cations, so they compare only between sites with like neighbours, and to about 0.03 electron. In our tests an imbalance of under 0.2 electron followed the gradient poorly.", "At Ba, La1, La2 and La3, a coarser mesh of k-points may change the gradient by up to a quarter, or by 0.04 × 10²¹ V/m² where it is small."]}, "run_times": {"this_property": ["r²SCAN single point with electric field gradients, 2 runs (12 atoms): 18 s (240 k-points) and 33 s (480 k-points) on 16 vCPUs (AMD EPYC).", "r²SCAN single point (12 atoms, 240 k-points): 23 s on 16 vCPUs (AMD EPYC).", "Together these used 20 vCPU-minutes."]}}